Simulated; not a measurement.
{"formula": "LaTe2", "space_group": "Pma2", "property": "Seebeck coefficient against doping and temperature", "of": {"carriers": "electrons"}, "method": {"name": "Boltzmann equation at a constant relaxation time, on r²SCAN's bands with spin–orbit coupling and without rVV10", "program": "The DFT code and BoltzTraP2 26.3.1", "known_error": "In our tests on six undoped semimetals at 300 K, it had the wrong sign in four, and missed the measured coefficients by 9 to 177 μV/K. In later tests with the DFT code on ScAs and WSi₂, whose bands overlap by over 1 eV, it had the right signs, and missed their small coefficients by up to 7 μV/K. Our only test on a doped crystal whose bands overlap by over 0.1 eV in r²SCAN was Cu₃SbSe₄, which is really a semiconductor, and there it missed measured coefficients by up to 340 μV/K. Our checks add no k-points between the lines that a note describes, so a value can occasionally be off by several times what they show, above all where many bands cross near an edge, as in a supercell."}, "notes": ["Each mass is that of one parabolic band with as many electrons and the same conductivity or Seebeck coefficient. Those are of the electrons alone, and count the undoped crystal's own among them.", "While one sign of carrier conducts, the coefficient depends on how the relaxation time changes with energy, and not on its length. The second set of values has scattering in proportion to the density of states, which in doped crystals missed measurements by more, nearly always falling short, and sometimes had the wrong sign. Among undoped semimetals it had the measured sign in CoSi, NbP, NbAs, TaAs and ScAs, but on r²SCAN's bands not in Fe₂VAl.", "Doping only moves the Fermi level in the static crystal's bands, which is crude at 10²¹ per cm³. Phonon drag and polarons are left out, and whether the crystal can be so doped or so heated isn't calculated.", "The remaining notes are on the crystal's structure and ground state.", "A measured crystal that otherwise matches it is reported with a distortion to a lower symmetry, which the calculated one lacks."], "caution": "Some of these results are doubtful; see the notes after them.", "structure": {"cell": {"a": 9.173, "b": 4.559, "c": 9.192}, "sites": [["La", "2a", 0, 0, 0], ["La", "2c", 0.25, 0.4763, 0.4528], ["Te", "2a", 0, 0, 0.36], ["Te", "2b", 0, 0.5, 0.7276], ["Te", "2c", 0.25, 0.494, 0.093], ["Te", "2c", 0.25, 0.9426, 0.7262]], "relaxed_in": "r²SCAN+rVV10", "starting_structure": "a calculated one from the Materials Project"}, "values": {"net_doping_per_cm3": [1e+18, 1e+19, 1e+20, 1e+21], "seebeck_coefficient_microvolt_per_K": {"300 K": [76, 73, 10, -33], "600 K": [70, 68, 39, -56], "900 K": [66, 65, 48, -64]}, "seebeck_coefficient_with_scattering_by_density_of_states_microvolt_per_K": {"300 K": [98, 97, 56, -43], "600 K": [106, 106, 95, -42], "900 K": [100, 100, 97, -18]}, "seebeck_coefficient_by_axis_microvolt_per_K": {"a": {"300 K": [97, 96, 50, -25], "600 K": [97, 96, 81, -46], "900 K": [95, 94, 87, -45]}, "b": {"300 K": [53, 47, -32, -39], "600 K": [36, 33, -8, -64], "900 K": [32, 30, 5, -76]}, "c": {"300 K": [null, null, null, null], "600 K": [null, null, null, null], "900 K": [null, null, null, null]}}, "conductivity_over_relaxation_time_1e18_per_ohm_m_s": {"300 K": [23, 22, 18, 62], "600 K": [37, 37, 33, 62], "900 K": [52, 51, 47, 63]}, "conductivity_over_relaxation_time_by_axis_1e18_per_ohm_m_s": {"a": {"300 K": [42, 41, 29, 65], "600 K": [68, 67, 56, 67], "900 K": [91, 90, 80, 73]}, "b": {"300 K": [24, 23, 22, 110], "600 K": [42, 42, 40, 110], "900 K": [61, 61, 59, 110]}, "c": {"300 K": [null, null, null, null], "600 K": [null, null, null, null], "900 K": [null, null, null, null]}}, "undoped_seebeck_coefficient_microvolt_per_K": {"300 K": 76, "600 K": 70, "900 K": 66}, "undoped_seebeck_coefficient_with_scattering_by_density_of_states_microvolt_per_K": {"300 K": 99, "600 K": 106, "900 K": 100}, "undoped_seebeck_coefficient_by_axis_microvolt_per_K": {"a": {"300 K": 97, "600 K": 97, "900 K": 95}, "b": {"300 K": 53, "600 K": 37, "900 K": 33}, "c": {"300 K": null, "600 K": null, "900 K": null}}, "undoped_conductivity_over_relaxation_time_1e18_per_ohm_m_s": {"300 K": 23, "600 K": 37, "900 K": 52}, "undoped_conductivity_over_relaxation_time_by_axis_1e18_per_ohm_m_s": {"a": {"300 K": 43, "600 K": 68, "900 K": 92}, "b": {"300 K": 24, "600 K": 42, "900 K": 61}, "c": {"300 K": null, "600 K": null, "900 K": null}}, "undoped_carriers_of_each_sign_per_cm3": {"300 K": 6.5e+19, "600 K": 1.2e+20, "900 K": 1.8e+20}, "fermi_level_above_the_conduction_band_bottom_eV": {"300 K": [0.09, 0.09, 0.12, 0.3], "600 K": [0.08, 0.08, 0.11, 0.3], "900 K": [0.07, 0.07, 0.1, 0.29]}, "conductivity_mass_in_electron_masses": {"300 K": [0.34, 0.34, 0.33, 0.45], "600 K": [0.36, 0.36, 0.37, 0.46], "900 K": [0.4, 0.4, 0.41, 0.48]}, "seebeck_mass_in_electron_masses": {"300 K": [null, 1.3, 1.4, 1.1], "600 K": [1.3, 1.3, 1.3, 1.1], "900 K": [1.2, 1.2, 1.2, 1.1]}, "highest_power_factor_over_relaxation_time_1e10_W_per_m_K2_s": {"300 K": 12, "600 K": 20, "900 K": 26}, "doping_at_that_power_factor_per_cm3": {"300 K": 4e+20, "600 K": 8e+20, "900 K": 1e+21}, "seebeck_coefficient_at_that_power_factor_microvolt_per_K": {"300 K": -64, "600 K": -61, "900 K": -64}, "overlap_of_these_bands_eV": 0.12}, "ground_state": {"method": "r²SCAN+rVV10", "program": "dft", "energy_above_hull_meV_per_atom": 0, "magnetic_order": "none"}, "notes_on_the_results": {"notes": ["The undoped crystal's own electrons and holes change the coefficient by 10 μV/K or more up to 10²⁰ per cm³ at 300 K, up to 10²⁰ at 600 K and up to 10²¹ at 900 K, and the second set's often at heavier doping and lower temperature too. Those values, of which some even have their sign reversed, hang on the overlap, and on giving electrons and holes the same relaxation time. r²SCAN can close a real gap. HSE06 gives these bands no gap.", "The bands have an overlap of 0.12 eV, against an overlap of 0.11 eV without spin–orbit coupling. A narrow gap or an overlap can change much with the method, and these results with it. r²SCAN puts empty f bands too low and filled ones too high, so these results would be unreliable if the narrow f bands of La lay near a band edge, which this calculation doesn't tell.", "Within 0.3 eV of their bottom, the conduction bands have minima at Γ (one valley), at a point near k = (0.42, 0, 0.02) (2 valleys, in one spin–orbit branch, 0.06 eV higher), at a point near k = (0.44, 0, 0) (2 valleys, in one spin–orbit branch, 0.11 eV higher), at the zone-boundary point k = (0.5, 0, 0.5) (one valley, in one spin–orbit branch, 0.19 eV higher) and further off at other points. Here k is in the reciprocal axes of the conventional cell. Valleys with a barrier of under 15 meV between them count as one. Where the coupling parts the spins, a valley that is named for a point may lie beside it. Where two bands cross, the interpolation can make the crossing look like a valley.", "The sums count the calculated bands' states within 1.2 eV of the band edges, with BoltzTraP2's limit on the Fermi function's argument (fd._FD_XMAX) set to 60. For the second set, our script finds the mean squared velocity at each energy in bins of 0.005 meV, on up to eight randomly shifted k-meshes.", "BoltzTraP2 interpolated the bands from 1,079 k-points that symmetry leaves distinct, and misses further points near the edges by about 6 meV. The crystal's lattice planes lie up to 9.2 Å apart, so each k-point near a band edge was put on a line of 12 across the zone, at right angles to those planes. As a check, the sums were repeated with lines of half as many, and with a Fourier series that is smoother from one line to the next, and on a coarser mesh of the interpolated bands, each time with other random shifts. That changes the given tables of Seebeck coefficients and conductivities by 5% or less, with a coefficient's size taken as at least 86 μV/K and at most 500. Any that it changes by over 5%, or doesn't give, is null, as is an axis's coefficient wherever its conductivity is. So is any mass or power factor that rests on one, or itself changes by over 10%, or whose best doping isn't settled.", "If the real crystal has a gap, even HSE06 may leave it too narrow or closed, since the structure was relaxed without one, which can move the bonds that set it.", "The undoped values hang on the overlap, and the coefficient above all on the assumption that electrons and holes have the same relaxation time.", "The values without an axis are for grains of all orientations side by side. It can conduct under 5% as well along c as it does at best, so the coefficient there is of little use, and a few carriers of the other sign can set it.", "The highest power factor is sought among the dopings of 10¹⁷ to 10²¹ per cm³ that give the coefficient the carriers' own sign, and leave the Fermi level within 0.5 eV of the overlap. At 900 K it is still rising at one of those limits. At 300, 600 and 900 K its coefficient is under 100 μV/K in size, so the carriers' own conduction of heat would leave a poor thermoelectric.", "The remaining notes are on the crystal's structure and ground state.", "The ground state's bands, in r²SCAN+rVV10, touch or overlap only slightly, and that functional can close a real gap."]}, "run_times": {"this_property": ["r²SCAN single point, 2 runs (12 atoms): 17 s (24 k-points) and 39 s (108 k-points) on 4 vCPUs (AMD EPYC).", "r²SCAN single point with band energies, 3 runs (12 atoms, 72 k-points): from 14 s (bands at 39 k-points) to 49 s (bands at 349 k-points) on 16 vCPUs (AMD EPYC), summing to 88 s.", "r²SCAN single point with band energies (12 atoms, 72 k-points, bands at 22 k-points): 36 s on 4 vCPUs (AMD EPYC).", "r²SCAN+SOC single point with band energies, 6 runs (12 atoms, 60 k-points): from 44 s (bands at 28 k-points) to 2.5 min (bands at 154 k-points) on 16 vCPUs (AMD EPYC), summing to 12 min.", "r²SCAN+SOC single point with band energies, 2 runs (12 atoms, 60 k-points): 5.5 min (bands at 213 k-points) and 7.8 min (bands at 212 k-points) on 16 vCPUs (Intel Xeon).", "BoltzTraP2, band interpolation and Boltzmann transport, 4 runs (12 atoms, 18 bands): from 18 s to 50 s (both of those: 1,079 irreducible k-points) on 4 vCPUs (Intel Xeon), summing to 2.1 min.", "BoltzTraP2, band interpolation and search for valleys (12 atoms, 18 bands, 660 irreducible k-points): 15 s on 4 vCPUs (AMD EPYC).", "Together these used 7.3 vCPU-hours."]}}